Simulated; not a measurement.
{"formula": "YbFeB4", "space_group": "Pbam", "property": "magnetic moments under pressure", "method": {"name": "r²SCAN, from cells of slightly less and more volume with the shape and atoms relaxed, at 0 K", "program": "dft", "known_error": "In our tests of r²SCAN on three strongly magnetic metals, the net moment's fall with pressure was within 12% of the measured one in two of them, but three times too small in YFe₂, and in 29 crystals whose d ln m/d ln V was 1 or more, another meta-GGA found no magnetic order in half, and typically differed by a factor of two in the rest."}, "notes": ["The values leave out spin–orbit coupling.", "The remaining notes are on the crystal's structure and ground state.", "r²SCAN binds trivalent Yb too weakly, by about 0.6 eV for each Yb atom beyond its usual error, and divalent YbCl₂ by 0.4, in our tests against measurement. It also puts Yb's filled 4f levels too high, which narrows the gap of a compound of divalent Yb or closes it.", "r²SCAN can give a metal moments that are too large, or that the real one lacks, and can choose the wrong order."], "caution": "The crystal's structure or ground state is in some doubt; see the notes after the results.", "values": {"log_moment_slope_with_log_volume": 3.77, "hydrostatic_bulk_modulus_GPa": 190}, "structure": {"cell": {"a": 5.864, "b": 11.35, "c": 3.307}, "sites": [["Yb", "4g", 0.1273, 0.1503, 0], ["Fe", "4g", 0.1291, 0.4155, 0], ["B", "4h", 0.0251, 0.6913, 0.5], ["B", "4h", 0.1133, 0.5471, 0.5], ["B", "4h", 0.1376, 0.9679, 0.5], ["B", "4h", 0.2185, 0.816, 0.5]], "relaxed_in": "r²SCAN", "starting_structure": "a calculated one from the Materials Project"}, "ground_state": {"method": "r²SCAN", "program": "dft", "energy_above_hull_meV_per_atom": 0, "magnetic_order": "antiferromagnetic"}, "notes_on_the_results": {"notes": ["With 2% less and more volume (steps of 0.02 in ln V), and the shape and atoms relaxed, in the same magnetic order, the pressure changes by +4.00 and −3.62 GPa, which is a bulk modulus of 190 GPa. Each 1% of volume changes a by 0.28%, b by 0.28% and c by 0.44%.", "The integral of the spin density's size, which is 0.32 μB per atom, changes by −7.42% when squeezed and by +7.68% when stretched, so d ln m/d ln V is 3.77.", "The remaining notes are on the crystal's structure and ground state.", "Spin–orbit coupling takes the ground state's density of states at the Fermi level from 0.33 to 0.55 per eV per atom. So large a change may come from a sharp peak, and is then unreliable."]}, "run_times": {"this_property": ["r²SCAN relaxation in a fixed cell, 6 runs (48 atoms, 216 k-points, spin-polarised): from 2.3 min (1 step) to 15 min (5 steps) on 16 vCPUs, summing to 50 min."]}}